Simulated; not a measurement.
{"formula": "MnFeNiSn", "space_group": "F-43m", "property": "plasma frequency and Fermi velocity", "method": {"name": "r²SCAN", "program": "The DFT code and BoltzTraP2 26.3.1", "known_error": "In our tests on 28 metals, its plasma frequencies missed the measured ones by 13% in the median and were mostly too high, most of all in the magnets Fe and FeSn, at 1.7 and 2.6 times the measured."}, "notes": ["BoltzTraP2 interpolated the bands from 280 irreducible k-points. The sums over the Fermi surface are at 300 K, without spin–orbit coupling. The plasma frequency is Drude's, unscreened. All electrons are taken to have one mean free path λ, which isn't calculated. Correlations that make electrons heavier are left out.", "These are the figures of the magnetic order that is given, and can change much with that order.", "The remaining notes are on the crystal's structure and ground state.", "r²SCAN puts the magnetic metals Cr, Fe and Co too low in energy beside many of their compounds, so one that has been made can seem unstable, most of all where that element is among its competing phases.", "r²SCAN can give a metal moments that are too large, or that the real one lacks, and can choose the wrong order."], "caution": "The crystal's structure or ground state is in some doubt; see the notes after the results.", "values": {"plasma_frequency_eV": 3.52, "rms_fermi_velocity_1e5_m_per_s": 3.9, "resistivity_times_mean_free_path_1e-16_ohm_m2": 16.6, "spin_polarisation_of_current_percent": 66}, "structure": {"cell": {"a": 6.032}, "sites": [["Mn", "4a", 0, 0, 0], ["Fe", "4c", 0.25, 0.25, 0.25], ["Ni", "4d", 0.75, 0.75, 0.75], ["Sn", "4b", 0.5, 0.5, 0.5]], "relaxed_in": "r²SCAN", "starting_structure": "a calculated one from the Open Quantum Materials Database"}, "ground_state": {"method": "r²SCAN", "program": "dft", "energy_above_hull_meV_per_atom": 97, "magnetic_order": "ferrimagnetic"}, "notes_on_the_results": {"notes": ["The mean plasma frequency is 3.21 eV for the majority spin and 1.46 eV for the minority spin, which add in squares. In these sums the two spins have 0.30 and 0.12 states per eV and atom, with root-mean-square velocities of 4.22 and 2.99 × 10⁵ m/s. With one relaxation time, the current's spin polarisation is 66%, in favour of the majority spin.", "The remaining notes are on the crystal's structure and ground state.", "In its magnetic order, a distortion shifts atoms by up to 0.02 Å, which is averaged out in the structure that is given."]}, "run_times": {"this_property": ["r²SCAN single point with band energies, 7 runs (16 atoms, 1,024 k-points, spin-polarised): from 23 s (bands at 28 k-points) to 2.4 min (bands at 320 k-points) on 16 vCPUs, summing to 8.6 min.", "BoltzTraP2, band interpolation and Boltzmann transport, 4 runs (16 atoms, 19 bands): from 6 s (28 irreducible k-points) to 15 s (280 irreducible k-points) on 4 vCPUs, summing to 39 s.", "Together these used 2.3 vCPU-hours."]}}